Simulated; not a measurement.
{"formula": "CsKCoCl4", "space_group": "P2_1/m", "property": "band gap", "method": {"name": "HSE06, without phonons or spin–orbit coupling", "program": "dft", "known_error": "In our tests on 44 magnetic insulators of 3d metals, HSE06 missed the measured gap, mostly an edge of absorption, by 0.7 eV on average, and was usually too wide."}, "notes": ["Whether the gap is direct is judged in the zone of the magnetic cell, which is twice as large as the crystal's primitive cell and folds its bands.", "Excitations within a partly filled d shell can absorb light far below this gap.", "The remaining notes are on the crystal's structure and ground state.", "r²SCAN+U+rVV10 can choose the wrong magnetic order, or give one to a crystal that really has none."], "structure": {"cell": {"a": 6.354, "b": 7.101, "c": 9.912, "beta": 113.02}, "sites": [["Cs", "2e", 0.1555, 0.25, 0.4038], ["K", "2e", 0.3064, 0.25, 0.9732], ["Co", "2e", 0.6706, 0.25, 0.7873], ["Cl", "2e", 0.8616, 0.25, 0.0359], ["Cl", "2e", 0.8973, 0.25, 0.6607], ["Cl", "4f", 0.5541, 0.4911, 0.2649]], "relaxed_in": "r²SCAN+U+rVV10 (U = 2.3 eV on Co)", "starting_structure": "a calculated one from the Alexandria database"}, "values": {"band_gap_eV": 4.66, "gap_type": "indirect, but nearly direct", "least_direct_gap_eV": 4.67, "sizes_of_the_largest_moments_within_atomic_spheres_μB": {"Co": 2.57}}, "ground_state": {"method": "r²SCAN+U+rVV10", "program": "dft", "energy_above_hull_meV_per_atom": 9, "band_gap_eV": 3.63, "magnetic_order": "antiferromagnetic"}, "run_times": {"this_property": ["HSE06 single point with band energies (28 atoms, 8 k-points, bands at 6 k-points, spin-polarised): 81 s on 32 vCPUs (Intel Xeon)."]}}